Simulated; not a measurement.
{"property": "capture of carriers at a defect's level", "host": "α-quartz SiO₂", "formula": "SiO2", "space_group": "P3_221", "defect": "C on a site of O next to an interstitial F", "symbol": "C_O–F_i", "level": "(0/-1)", "series": ["Capture at the levels of C_O–F_i in α-quartz SiO₂", "Capture at the (0/-1) level of C_O in α-quartz SiO₂, alone and with a neighbouring defect", "Capture at the (0/-1) level of F_i in α-quartz SiO₂, alone and with a neighbouring defect"], "method": "Every value is calculated by DFT, and not measured, in our plane-wave PAW DFT code. Each is under its method's name: the screened hybrid HSE06; DD-r²SCAN, which is r²SCAN with a share of 1/ε∞ = 0.417 of unscreened exact exchange; the middle-range hybrid HISS; or plain r²SCAN, whose gap is too narrow. The cell has 144 sites, on r²SCAN's lattice, with one mean-value k-point and smooth cutoffs centred on 510 eV (HSE06 and HISS) and 570 eV (DD-r²SCAN and r²SCAN). Each charge's start came from a search of many sites, shapes and spins in r²SCAN and HSE06, on an earlier build. HSE06 relaxed those starts. To find two states that a downhill path joins, one charge's structure is then given the other charge and relaxed. Each method relaxed both states at those spins, and followed each along the line through the minima, with closed shells kept unpolarised. Lower electronic states were searched for at both minima's structures, and not at the other points. The points take a looser SCF tolerance than the default, which moved a test's energy by under 0.2 meV. Where the carrier leaves its orbital on the defect, the difference of the two curves is extended as a straight line. Levels have Kumagai and Oba's correction (Phys. Rev. B 89, 195205), and count from that method's own band edges. The ions beyond the cell are added, as a second vibration that a point charge displaces, to the relaxation energies, Huang–Rhys factors, light, barriers and cross-sections. Cross-sections follow Alkauskas, Yan and Van de Walle (Phys. Rev. B 90, 075202), on each method's anharmonic curves. All take HSE06's electron–phonon coupling with the bands within 26 meV of the edge, uncorrected for the cell's charge, and a point charge's Sommerfeld factor at HSE06's harmonic mean mass. That analysis is by our own code. There is no spin–orbit coupling, dispersion term, vibrational entropy or narrowing of the gap by vibrations.", "lab_check": {"result": "This kind missed most of the marks that were set before it was compared with measurements. Only its levels passed. The figures are HSE06's, mostly for Si, Ge and GaN, and no gate oxide or silicon nitride was checked.", "levels": "Passed in HSE06 and DD-r²SCAN, and missed in the other two. 55 of 57 were found, and missed by 0.13 eV on average (10% of the gap), and by up to 0.67. DD-r²SCAN's missed by 0.13, HISS's by 0.18 and r²SCAN's by 0.28. Differences within a host missed by 0.14 eV, which is 90% of their mean size, though those over 0.2 eV had the right sign in 93% of pairs. The only three in oxides (Ga₂O₃ and ZnO) were all about 0.4 eV too shallow (34 to 71% of their depth). HSE06's gaps of GaN and AlN are 8% too narrow, and the other hybrids' 5 to 16% too wide. Oxides' gaps may be further off.", "relaxation_energies": "Missed. 20 were too large by 0.17 eV on average (53% of the measured mean), as an offset and not a factor, and the other hybrids' were larger still. In GaN about 0.07 eV of that comes from how the measured ones are defined. Changes within a host were good to 28%, and those over 0.1 eV had the right sign in 96% of pairs. Ten phonon energies were 37% too low, largely as they leave out the ions beyond the cell.", "light": "Missed. All 16 energies were too low, by 0.45 eV on average (17%; DD-r²SCAN's missed by 12% and HISS's by 11%) and by up to 1.3 in ZnO, though changes over 0.2 eV within a host all had the right sign. Ten widths in GaN were within 11% on average, but their order was unreliable.", "cross_sections": "Missed badly. 30 of 44 got a value. The 16 that release under three times their relaxation energy were off by a median factor of 10, and by up to 10⁵. The other 14 were off by a median factor of about 6,000, and by up to 10¹⁰ or more, nearly all too low, as were all 7 at attractive centres.", "barriers": "Missed. The cross-sections' own had a value for only 11, which missed by 0.02 eV on average, or as much as their size. Of the 16 classical barriers on the curves, 8 were under 0.1 eV, and the rest were 0.12 to 2.3 eV. So a high barrier or a small cross-section here doesn't show that the real capture is slow."}, "known_error": "A random sample, of 69 levels of 25 defects, was repeated in HSE06 in a cell about twice as large, at one k-point. In gaps over 2 eV the levels moved by 0.3% of the gap on average, the relaxation energies by 1.5% of their mean and the barriers by 5% of theirs. In narrower gaps those were 1.3%, 7% and 27%, the last mostly in a few cases. Cross-sections typically moved under twofold, but at worst by over 10⁵ (in Ge). By the later, fuller set of those repeats, about one in nine distances between the minima, and one in seven Huang–Rhys factors, moved by 10% or more. Searching 26 crossings in all coordinates changed their barriers by about 20% of their mean, and lowered 5 by over 0.1 eV. In a small cell, VASP's HSE06 repeated 172 sums of the two relaxation energies to 0.3% of their mean in the wider gaps, and to 0.5% in the narrower. In one more it ended in another electronic state, and was 55% higher. A barrier that rests on an extended curve is rough. Searching 61 defects again, with three times the random moves, found a lower state at 7 of their 183 stable charges (4%).", "definitions": "Q is the mass-weighted distance along the straight line from the higher charge's minimum (x = 0) to the lower's (x = 1). A charge's relaxation energy is its energy at the other's structure above its own minimum. Its phonon energy is from the cell's curvature along Q about that minimum, and its Huang–Rhys factor counts the phonons in its relaxation. A barrier on the curves is the least classical energy at which the two states meet, with the carrier at its band's edge. Tunnelling or a crossing off the line can make a real activation energy far lower, and a repulsive centre's field adds to it. Marcus's is (released − λ)²/4λ, for the mean relaxation energy λ, where the two are within twofold. A capture is inverted if it releases more than the final charge's relaxation energy. Light's energies are vertical ones, between the level and that band's edge. They're given where they lie in the gap and both charges keep the carrier on the defect, and don't show that it glows. A width is at half height, for a Gaussian. It takes one vibration along the line for all those in the cell, and so is narrower than they would give wherever soft and stiff ones both take part. A cross-section is for direct capture by many phonons alone, into one final structure, and is the coefficient over √(3kT/m), with the density-of-states mass. It leaves out capture through excited or hydrogen-like states, other vibrations, Auger capture and light, so a real one can be far larger. The carrier is taken to be in its band, though many oxides trap holes by themselves. A host's atom between the sites, with an empty site beside it, has sometimes just swung aside by about 1 Å, with its bonds whole. A small v is a vacancy.", "notes_with_values_in_HSE06_unless_they_name_another_method": ["Some of these results are doubtful; see the notes after them."], "band_gap_eV": {"HSE06": 7.82, "DD-r²SCAN": 10.58, "HISS": 8.97, "r²SCAN": 6.61}, "level_above_valence_band_eV": {"HSE06": 5.58, "DD-r²SCAN": 7.49, "HISS": 6.38, "r²SCAN": 4.73}, "distance_between_the_minima_u½Å": {"HSE06": 2.31, "DD-r²SCAN": 2.16, "HISS": 2.24, "r²SCAN": 2.28}, "longest_move_of_an_atom_Å": {"HSE06": 0.27, "DD-r²SCAN": 0.23, "HISS": 0.25, "r²SCAN": 0.25}, "part_of_each_relaxation_energy_from_ions_beyond_the_cell_eV": 0.33, "states": [{"charge": 0, "net_spin_μB": 1, "structure_in_HSE06": "One F lies between the sites, with 1 C at 1.35 Å, 7 O at 2.53 to 3.14 Å and 4 Si at 2.58 to 2.97 Å. One C lies on a 2-fold site of O, with 1 F at 1.35 Å and 2 Si at 1.82 Å. Those two atoms are 1.35 Å apart. Only an atom's twelve nearest neighbours are counted, and others may be as near as the last.", "relaxation_energy_eV": {"HSE06": 1.31, "DD-r²SCAN": 1.35, "HISS": 1.35, "r²SCAN": 1.29}, "phonon_energy_meV": {"HSE06": 39, "DD-r²SCAN": 42, "HISS": 41, "r²SCAN": 39}, "Huang_Rhys_factor": {"HSE06": 28.0, "DD-r²SCAN": 27.0, "HISS": 28.0, "r²SCAN": 27.0}}, {"charge": -1, "net_spin_μB": 0, "structure_in_HSE06": "One F lies between the sites, with 1 C at 1.43 Å, 5 O at 2.44 to 2.81 Å and 4 Si at 2.51 to 2.91 Å. One C lies on a 2-fold site of O, with 1 F at 1.43 Å and 2 Si at 1.74 Å. Those two atoms are 1.43 Å apart.", "relaxation_energy_eV": {"HSE06": 1.29, "DD-r²SCAN": 1.34, "HISS": 1.33, "r²SCAN": 1.26}, "phonon_energy_meV": {"HSE06": 40, "DD-r²SCAN": 43, "HISS": 42, "r²SCAN": 39}, "Huang_Rhys_factor": {"HSE06": 27.0, "DD-r²SCAN": 26.0, "HISS": 27.0, "r²SCAN": 26.0}}], "electron_capture": {"reaction": "C_O–F_i(0) + e⁻ → C_O–F_i(-1)", "centre": "neutral", "energy_released_eV": {"HSE06": 2.24, "DD-r²SCAN": 3.09, "HISS": 2.59, "r²SCAN": 1.88}, "barrier_on_the_curves_eV": {"r²SCAN": 0.08}, "Marcus's_barrier_eV": {"HSE06": 0.17, "DD-r²SCAN": 0.57, "HISS": 0.29, "r²SCAN": 0.07}, "emitted_light_eV": {"HSE06": 0.95, "DD-r²SCAN": 1.76, "HISS": 1.26, "r²SCAN": 0.62}, "its_width_at_0_K_eV": {"HSE06": 0.65, "DD-r²SCAN": 0.67, "HISS": 0.67}, "absorbed_light_that_frees_the_carrier_eV": {"HSE06": 3.55, "DD-r²SCAN": 4.44, "HISS": 3.94, "r²SCAN": 3.16}, "doubts_on_the_cross_section": "With the coupling at C_O–F_i(0) instead, HSE06 gives 7.6e-20 cm².", "direct_multiphonon_cross_section_at_300_K_cm²": {"HSE06": 8.6e-18, "DD-r²SCAN": 5.7e-21, "HISS": 8.1e-19, "r²SCAN": 6.7e-17}, "its_range_among_the_hybrids_in_decades": 3.2, "in_HSE06": {"coupling_eV_per_u½Å": 0.007, "coupling_taken_at": "C_O–F_i(-1)", "Sommerfeld_factor_at_300_K": 1.0, "coefficient_at_300_K_cm³_per_s": 1.4e-10, "cross_section_cm²": {"150 K": 6.9e-18, "450 K": 1.3e-17}, "its_activation_energy_near_300_K_eV": 0.02}}, "hole_capture": {"reaction": "C_O–F_i(-1) + h⁺ → C_O–F_i(0)", "centre": "attractive", "energy_released_eV": {"HSE06": 5.58, "DD-r²SCAN": 7.49, "HISS": 6.38, "r²SCAN": 4.73}, "barrier_rests_on_an_extended_curve_in": "r²SCAN", "barrier_on_the_curves_eV": {"HSE06": "over 2.5", "DD-r²SCAN": "over 2.5", "HISS": "over 2.5", "r²SCAN": "over 2.5"}, "Marcus's_barrier_eV": {"HSE06": "over 2.5", "DD-r²SCAN": "over 2.5", "HISS": "over 2.5", "r²SCAN": 2.34}, "emitted_light_eV": {"HSE06": 4.27, "DD-r²SCAN": 6.14, "HISS": 5.03, "r²SCAN": 3.44}, "its_width_at_0_K_eV": {"HSE06": 0.66, "DD-r²SCAN": 0.69, "HISS": 0.68, "r²SCAN": 0.66}, "absorbed_light_that_frees_the_carrier_eV": {"HSE06": 6.87, "DD-r²SCAN": 8.82, "HISS": 7.72, "r²SCAN": 5.99}, "doubts_on_the_cross_section": "In HSE06 the capture releases over three times its relaxation energy, where one vibration gives far too little, and other routes usually take over. An attractive centre often captures much faster through its hydrogen-like states.", "direct_multiphonon_cross_section_at_300_K_cm²": {"HSE06": "under 1e-24", "DD-r²SCAN": "under 1e-24", "HISS": "under 1e-24", "r²SCAN": "under 1e-24"}, "in_HSE06": {"coupling_eV_per_u½Å": 0.008, "coupling_taken_at": "C_O–F_i(0)", "Sommerfeld_factor_at_300_K": 63.0}}, "agreement_between_methods": {"the_level_lies": {"in the gap's upper half": "HSE06, DD-r²SCAN, HISS and r²SCAN"}, "the_lower_barrier_on_the_curves_is": {"the electron's": "HSE06, DD-r²SCAN, HISS and r²SCAN"}, "the_electron's_capture_is": {"inverted": "HSE06, DD-r²SCAN, HISS and r²SCAN"}, "the_hole's_capture_is": {"inverted": "HSE06, DD-r²SCAN, HISS and r²SCAN"}, "range_of_λ_among_the_hybrids_as_percent_of_its_mean": 3}, "atoms_in_HSE06": {"orbital_that_takes_the_carrier": "By Löwdin's projections at x = 0.5 and one k-point, which can make like atoms differ, it has 70% on C1 (mostly p), 9% on F1 (mostly p), 5% on Si1 (mostly p) and 5% on Si2 (mostly p), and 0% on the half of the atoms that is furthest from the defect.", "bonds_and_near_distances_that_change_most_Å_from_0_to_-1": ["F1–C1 1.350 → 1.432", "Si2–C1 1.823 → 1.741", "Si1–C1 1.823 → 1.743", "Si1–O3 1.611 → 1.650", "O2–Si2 1.615 → 1.653", "Si2–O1 1.616 → 1.650"], "columns": "atom | place at x = 0, in Å from the defect's middle | move to x = 1, in Å | moments at x = 0 and 1, in μB | Bader charges likewise", "nearest_atoms": ["F1 | -0.64 -0.13 -0.17 | -0.06 0.10 -0.24 | 0.13 0.00 | -0.68 -0.70", "C1 | 0.64 0.13 0.17 | 0.00 0.11 -0.15 | 0.61 0.00 | -0.84 -1.53", "Si1 | 1.79 -1.06 -0.59 | -0.05 0.08 0.02 | 0.07 0.00 | 3.26 3.23", "Si2 | 0.64 1.50 1.38 | -0.03 -0.07 -0.09 | 0.07 0.00 | 3.26 3.23", "O1 | -0.36 1.03 2.56 | 0.01 -0.01 0.01 | 0.01 0.00 | -1.67 -1.68", "O2 | 0.07 2.82 0.64 | -0.11 0.04 0.13 | 0.02 0.00 | -1.67 -1.68", "O3 | 2.67 -0.40 -1.77 | 0.08 -0.09 -0.01 | 0.02 0.00 | -1.68 -1.69"]}, "curves_in_HSE06": {"columns": "x | Q in u½Å | the cell's energy in eV above its own minimum, of C_O–F_i(0) | of C_O–F_i(-1). Brackets mark a point that the curve leaves out, as one charge's electrons are changing their state there or before it, and a dash one that wasn't obtained.", "points": ["-1.66 | -3.83 | 2.600 | (5.849)", "-1.22 | -2.80 | 1.399 | 4.285", "-0.79 | -1.83 | 0.598 | 2.932", "-0.38 | -0.88 | 0.138 | 1.787", "0.00 | 0.00 | 0.000 | 0.957", "0.25 | 0.58 | 0.060 | 0.545", "0.50 | 1.15 | 0.242 | 0.245", "0.75 | 1.73 | 0.548 | 0.062", "1.00 | 2.31 | 0.978 | 0.000", "1.38 | 3.18 | 1.865 | 0.143", "1.77 | 4.08 | 3.087 | 0.603", "2.17 | 5.01 | 4.638 | 1.401", "2.59 | 5.98 | 6.582 | 2.599"]}, "host_crystal": {"primitive_cell_Å": ["4.9192 0.0000 0.0000", "-2.4596 4.2602 0.0000", "0.0000 0.0000 5.4160"], "supercell_matrix": [[-2, 1, 0], [-2, -3, 0], [2, 1, 2]], "nearest_image_Å": 13, "means_over_directions_in_r²SCAN": {"optical_permittivity": 2.4, "static_permittivity": 4.5, "mean_longitudinal_optical_phonon_meV": 124}, "masses_of_one_band_and_valley_in_HSE06": {"electron": {"density_of_states": 0.49, "harmonic_mean": 0.49}, "hole": {"density_of_states": 4.2, "harmonic_mean": 3.0}}}, "notes_on_the_results": {"notes_with_values_in_HSE06_unless_they_name_another_method": ["A level that involves a strongly relaxed state can depend on the cell. "]}, "run_times": ["HSE06 relaxation and search for lower electronic states in our DFT code, 3 runs (145 atoms): 17 to 25 s each on one H100.", "HSE06 in our DFT code: both charges' relaxations, the points of both curves, and the searches for lower electronic states (145 atoms): 155 s on one H100.", "HSE06 relaxation of the perfect supercell, and band edges in the primitive cell, in our DFT code (144 atoms): 15 s on one H200.", "HSE06 electron–phonon couplings with the band edges in our DFT code (145 atoms): 111 s on one H100.", "DD-r²SCAN in our DFT code: both charges' relaxations, the points of both curves, and the searches for lower electronic states (145 atoms): 236 s on one H100.", "DD-r²SCAN relaxation of the perfect supercell, and band edges in the primitive cell, in our DFT code (144 atoms): 16 s on one H200.", "HISS in our DFT code: both charges' relaxations, the points of both curves, and the searches for lower electronic states (145 atoms): 161 s on one H100.", "HISS relaxation of the perfect supercell, and band edges in the primitive cell, in our DFT code (144 atoms): 24 s on one H200.", "r²SCAN in our DFT code: both charges' relaxations, the points of both curves, and the searches for lower electronic states (145 atoms): 643 s on 32 vCPUs (AMD EPYC 9755).", "r²SCAN relaxation of the perfect supercell, and band edges in the primitive cell, in our DFT code (144 atoms): 10 s on 32 vCPUs (AMD EPYC)."]}